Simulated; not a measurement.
{"formula": "NaCa2NpO6", "space_group": "R3", "property": "electric field gradients and quadrupole couplings", "method": {"name": "r²SCAN", "program": "dft", "known_error": "In our tests on 74 crystals, 83 quadrupole couplings of various elements lay typically 10% from the measured ones, and within 25% four times in five, though small ones can be far off."}, "notes": ["The gradients are for atoms at rest. Vzz is the tensor's principal value of largest size. A coupling is the size of eQVzz/h, for the isotope's tabulated quadrupole moment Q (Stone, IAEA, INDC(NDS)-0833, 2021). A site's number counts its element's sites in the structure's order. The gradients are calculated with harder PAW data than usual, which can change the gradients at elements other than Np by about a tenth.", "Spin–orbit coupling is left out, which can move the gradients at and beside Np. In our tests it moved some heavy elements' by next to nothing, and Bi's in Bi₂Se₃ by over half.", "The remaining notes are on the crystal's structure and ground state.", "Where empty 5f levels set the gap, that in r²SCAN can be far narrower than a hybrid functional's, and we haven't tested it against measurement.", "With spin–orbit coupling a gap in r²SCAN is usually too narrow, so it needn't be nearer the real one than the gap without."], "values": {"sites": {"Na": {"Vzz_1e21_V_per_m2": 0.51, "asymmetry": 0.0, "isotope": "23Na", "quadrupole_coupling_size_MHz": 1.27, "highest_NQR_line_MHz": 0.637}, "Ca1": {"Vzz_1e21_V_per_m2": 2.95, "asymmetry": 0.0, "isotope": "43Ca", "quadrupole_coupling_size_MHz": 2.91, "highest_NQR_line_MHz": 0.625}, "Ca2": {"Vzz_1e21_V_per_m2": 1.79, "asymmetry": 0.0, "isotope": "43Ca", "quadrupole_coupling_size_MHz": 1.77, "highest_NQR_line_MHz": 0.379}, "Np": {"Vzz_1e21_V_per_m2": 10.9, "asymmetry": 0.0, "Vzz_axis": "along c"}, "O1": {"Vzz_1e21_V_per_m2": 3.08, "asymmetry": 0.42, "isotope": "17O", "quadrupole_coupling_size_MHz": 1.91, "highest_NQR_line_MHz": 0.554}, "O2": {"Vzz_1e21_V_per_m2": 2.84, "asymmetry": 0.12, "isotope": "17O", "quadrupole_coupling_size_MHz": 1.76, "highest_NQR_line_MHz": 0.525}}}, "structure": {"cell": {"a": 5.788, "c": 14.917}, "sites": [["Na", "3a", 0, 0, 0], ["Ca", "3a", 0, 0, 0.2147], ["Ca", "3a", 0, 0, 0.7275], ["Np", "3a", 0, 0, 0.5142], ["O", "9b", 0.0101, 0.7337, 0.5979], ["O", "9b", 0.0546, 0.3472, 0.1117]], "relaxed_in": "r²SCAN", "starting_structure": "a calculated one from the Alexandria database"}, "ground_state": {"method": "r²SCAN", "program": "dft", "energy_above_hull_meV_per_atom": 53, "magnetic_order": "none"}, "run_times": {"this_property": ["r²SCAN single point with electric field gradients (10 atoms, 320 k-points, 800 eV cutoff): 70 s on 4 vCPUs (Intel Xeon)."]}}